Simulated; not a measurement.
{"formula": "Tl2Fe2Br7", "space_group": "Cm", "property": "orbital make-up of the electronic states", "method": {"name": "r²SCAN+U+rVV10 (U = 2.5 eV on Fe), with Löwdin's projections of the states", "program": "our DFT code", "known_error": "In our tests on eleven compounds of Cr to Ni, VASP's U, which acts on other orbitals than our DFT code's, gave the d states 1 to 9 points more of the valence edge, in one made the lowest empty state another band's, and moved the d states' centre up by up to 0.4 eV and the anion's p down by up to 0.6 in the five where those were compared, while another choice of orbitals often changes a share by 10 to 60% of itself."}, "notes": ["Our DFT code projects the states on free atoms' orbitals, made orthogonal by Löwdin's method, and our own script averages over energy, so counts and shares are approximate.", "A shell's centre is the mean energy of the middle 80% of its filled states, over all its element's atoms, and its marks are the means around their 10% and 90% points. Its count includes its share of the bonds, so a formally empty shell has one too.", "Energies are from the valence-band top, and states are counted down to −12 eV, or −17 for Tl 6s, Tl 6p and Br 4p. A shell may have gaps between its marks, so its centre is a mean and needn't be a level. Weight in a distant band can pull a mark far out, and the centre too.", "The U lowers the filled states of the shell that it acts on and raises the empty ones, so these figures depend on its size.", "The shares of the highest filled and the lowest empty state are means over any states that are degenerate with them. Those within 0.3 eV can differ, since a flatter band nearby can outweigh that state.", "The rest of the states lies in shells that aren't named, such as most elements' outer s, or in no orbital, as between the atoms. Most metals' empty p shells aren't projected on, so their neighbours' counts and shares take in part of that weight.", "These states are calculated without spin–orbit coupling, which would split Br 4p and Tl 6p.", "The remaining notes are on the crystal's structure and ground state.", "In our tests on five chlorides and bromides, the gap in r²SCAN with a U was up to 1.5 eV too narrow.", "r²SCAN+U+rVV10 can choose the wrong magnetic order, or give one to a crystal that really has none.", "With a U, an order of the d orbitals can distort a crystal far more than it really does."], "caution": "The crystal's structure or ground state is in some doubt; see the notes after the results.", "structure": {"cell": {"a": 10.752, "b": 11.241, "c": 6.847, "beta": 110.28}, "sites": [["Tl", "4b", 0, 0.2434, 0], ["Fe", "2a", 0.1609, 0, 0.5513], ["Fe", "2a", 0.745, 0, 0.4186], ["Br", "2a", 0.1536, 0, 0.2008], ["Br", "2a", 0.5115, 0, 0.2859], ["Br", "2a", 0.8217, 0, 0.7856], ["Br", "4b", 0.1821, 0.187, 0.7185], ["Br", "4b", 0.3202, 0.3265, 0.3008]], "relaxed_in": "r²SCAN+U+rVV10 (U = 2.5 eV on Fe)", "starting_structure": "a calculated one from the Alexandria database"}, "values": {"filled_shells": {"Tl 6s": {"electrons_per_atom": 2.0, "centre_eV": -3.28, "lower_mark_eV": -4.5, "upper_mark_eV": -0.3}, "Tl 6p": {"electrons_per_atom": 0.8, "centre_eV": null, "lower_mark_eV": null, "upper_mark_eV": -1.0}, "Fe 3d": {"electrons_per_atom": 6.1, "centre_eV": -4.49, "lower_mark_eV": -6.4, "upper_mark_eV": -0.8}, "Br 4p": {"electrons_per_atom": 5.5, "centre_eV": -1.66, "lower_mark_eV": -3.5, "upper_mark_eV": -0.5}}, "shares_within_0.3_eV_of_the_valence_band_top_percent": {"Br 4p": 54, "Fe 3d": 30, "Tl 6s": 12, "Tl 6p": 1, "the rest": 3}, "shares_within_0.3_eV_of_the_conduction_band_bottom_percent": {"Fe 3d": 77, "Br 4p": 19, "Tl 6p": 1, "the rest": 2}, "shares_of_the_highest_filled_state_percent": {"Br 4p": 69, "Tl 6s": 24, "Fe 3d": 5, "Tl 6p": 1, "the rest": 1}, "shares_of_the_lowest_empty_state_percent": {"Fe 3d": 75, "Br 4p": 20, "Tl 6p": 2, "the rest": 4}, "other_spins_edge_below_the_valence_band_top_eV": 0.03, "other_spins_edge_above_the_conduction_band_bottom_eV": 1.36, "top_and_bottom_have_opposite_spins": false}, "ground_state": {"method": "r²SCAN+U+rVV10", "program": "our DFT code", "energy_above_hull_meV_per_atom": 88, "magnetic_order": "ferrimagnetic", "kind_of_order_is_decided_in_this_method": false}, "notes_on_the_results": {"notes": ["Part of Tl 6p lies far down, among the s bands, which pull its lower mark down to −14.1 eV, and can pull its centre too, which comes out at −4.23 eV, so neither is given as a value.", "The remaining notes are on the crystal's structure and ground state.", "The crystal's relaxation moved far from the starting structure.", "The crystal's relaxation began in space group C2/m with 11 atoms in the primitive cell, and didn't keep that symmetry.", "The magnetic order is undecided, since the order that was lowest in rougher runs has no final run on this structure.", "The pattern of the opposed spins is in doubt, since the order that was lowest in rougher runs seems to lack a change of structure by which the ground state gained.", "Against the structure on which the magnetic orders were first compared, the lowest one's relaxation shifts atoms by up to 1.42 Å.", "The electrons with a U may settle in several states, and this is the lowest that a search found in this cell."]}, "run_times": {"this_property": ["Our DFT code, r²SCAN+U+rVV10 single point with density of states (11 atoms, 4×4×4 k-mesh, 576-point k-mesh for the density of states, spin-polarised): 2.9 min on 16 vCPUs (Intel Xeon)."]}}